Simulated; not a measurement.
{"series": "insertion in a surface bond, as the crystal changes (reaction: GeH₂(g) + Cl* → GeH₂Cl*; face: (001)-2×1; cover of the other sites: Cl)", "what_changes": "the crystal", "about": "These values are gathered from the members' own records, and the series may have further members that aren't given here. A pair of members is compared in the methods that have both. The methods disagree on it if two put it in opposite orders, each by more than any stated margin, and it's otherwise too close to tell if one is within that margin. Signs are counted likewise. A percentage is null where the mean size is within the margin. Agreement between methods doesn't show that they're right.", "quantities": [{"quantity": "the barrier from the lowest earlier minimum on the surface to the saddle, in eV", "methods_and_checks": [{"for": ["Ge, at a surface Ge atom"], "about": "Plane-wave PAW DFT on slabs in the DFT code, with no zero-point terms. A learned potential proposed the structures, r²SCAN+rVV10 converged them, and any other method is a single point on those. This sort of step hasn't been checked against measurements. Where 17 of our saddles' energies from the gas were set against experiments, mostly for small molecules on silicon and metals, r²SCAN+rVV10 was off by 0.38 eV on average (70% of their mean size), and too low in 16. On the same structures the error was 0.30 eV (55%) in rev-vdW-DF2, 0.28 eV (51%) in RPBE. RPBE has no dispersion term, so can put a state that dispersion binds, as it does a large adsorbed molecule, far too high. The methods' agreement is therefore also counted without it."}, {"for": ["Si, at a surface Si atom"], "about": "Plane-wave PAW DFT on slabs in the DFT code, with no zero-point terms. A learned potential proposed the structures, r²SCAN+rVV10 converged them, and any other method is a single point on those. This sort of step hasn't been checked against measurements. Where 17 of our saddles' energies from the gas were set against experiments, mostly for small molecules on silicon and metals, r²SCAN+rVV10 was off by 0.38 eV on average (70% of their mean size), and too low in 16. On the same structures the error was 0.30 eV (55%) in rev-vdW-DF2, 0.28 eV (51%) in RPBE. RPBE has no dispersion term, so can put a state that dispersion binds, as it does a large adsorbed molecule, far too high. The methods' agreement is therefore also counted without it. A value “on a cluster” is a hybrid's on the slab, corrected to the named method on a cluster that is cut from it, and so isn't independent of that hybrid's."}], "members": [{"member": "Ge, at a surface Ge atom", "note": "Its own record lists a doubt.", "r²SCAN+rVV10": 0.02, "HSE06-D3(BJ)": 0.02, "rev-vdW-DF2": 0.03, "RPBE": 0.02, "ωB97M-V": 0.06}, {"member": "Si, at a surface Si atom", "r²SCAN+rVV10": 0.03, "CCSD(T) on a cluster": 0.12, "HSE06-D3(BJ)": 0.09, "rev-vdW-DF2": 0.05, "RPBE": 0.02, "ωB97M-V": 0.13}], "agreement": {"margin": 0.03, "all methods but RPBE and CCSD(T) on a cluster": {"on_each_member's_sign": {"agree": 0, "disagree": 0, "too_close_to_tell": 2}, "on_each_pair's_order": {"agree": 0, "disagree": 0, "too_close_to_tell": 1}}, "all methods": {"on_each_member's_sign": {"agree": 0, "disagree": 0, "too_close_to_tell": 2}, "on_each_pair's_order": {"agree": 0, "disagree": 0, "too_close_to_tell": 1}}, "HSE06-D3(BJ) against r²SCAN+rVV10": {"on_each_member's_sign": {"agree": 0, "disagree": 0, "too_close_to_tell": 2}, "on_each_pair's_order": {"agree": 0, "disagree": 0, "too_close_to_tell": 1}, "mean_difference": 0.03, "mean_absolute_difference_as_percent_of_the_mean_size": null, "mean_absolute_difference_in_changes_between_members_as_percent_of_their_mean_size": null}, "rev-vdW-DF2 against r²SCAN+rVV10": {"on_each_member's_sign": {"agree": 0, "disagree": 0, "too_close_to_tell": 2}, "on_each_pair's_order": {"agree": 0, "disagree": 0, "too_close_to_tell": 1}, "mean_difference": 0.015, "mean_absolute_difference_as_percent_of_the_mean_size": null, "mean_absolute_difference_in_changes_between_members_as_percent_of_their_mean_size": null}, "ωB97M-V against r²SCAN+rVV10": {"on_each_member's_sign": {"agree": 0, "disagree": 0, "too_close_to_tell": 2}, "on_each_pair's_order": {"agree": 0, "disagree": 0, "too_close_to_tell": 1}, "mean_difference": 0.07, "mean_absolute_difference_as_percent_of_the_mean_size": null, "mean_absolute_difference_in_changes_between_members_as_percent_of_their_mean_size": null}, "RPBE against r²SCAN+rVV10": {"on_each_member's_sign": {"agree": 0, "disagree": 0, "too_close_to_tell": 2}, "on_each_pair's_order": {"agree": 0, "disagree": 0, "too_close_to_tell": 1}, "mean_difference": -0.005, "mean_absolute_difference_as_percent_of_the_mean_size": null, "mean_absolute_difference_in_changes_between_members_as_percent_of_their_mean_size": null}}}, {"quantity": "the largest rise on the whole way from the reactants to the products, any desorption included, in eV", "methods_and_checks": [{"for": ["Ge, at a surface Ge atom"], "about": "Plane-wave PAW DFT on slabs in the DFT code, with no zero-point terms. A learned potential proposed the structures, r²SCAN+rVV10 converged them, and any other method is a single point on those. This sort of step hasn't been checked against measurements. Where 17 of our saddles' energies from the gas were set against experiments, mostly for small molecules on silicon and metals, r²SCAN+rVV10 was off by 0.38 eV on average (70% of their mean size), and too low in 16. On the same structures the error was 0.30 eV (55%) in rev-vdW-DF2, 0.28 eV (51%) in RPBE. RPBE has no dispersion term, so can put a state that dispersion binds, as it does a large adsorbed molecule, far too high. The methods' agreement is therefore also counted without it."}, {"for": ["Si, at a surface Si atom"], "about": "Plane-wave PAW DFT on slabs in the DFT code, with no zero-point terms. A learned potential proposed the structures, r²SCAN+rVV10 converged them, and any other method is a single point on those. This sort of step hasn't been checked against measurements. Where 17 of our saddles' energies from the gas were set against experiments, mostly for small molecules on silicon and metals, r²SCAN+rVV10 was off by 0.38 eV on average (70% of their mean size), and too low in 16. On the same structures the error was 0.30 eV (55%) in rev-vdW-DF2, 0.28 eV (51%) in RPBE. RPBE has no dispersion term, so can put a state that dispersion binds, as it does a large adsorbed molecule, far too high. The methods' agreement is therefore also counted without it. A value “on a cluster” is a hybrid's on the slab, corrected to the named method on a cluster that is cut from it, and so isn't independent of that hybrid's."}], "members": [{"member": "Ge, at a surface Ge atom", "note": "Its own record lists a doubt.", "r²SCAN+rVV10": 0.02, "HSE06-D3(BJ)": 0.03, "rev-vdW-DF2": 0.03, "RPBE": 0.11, "ωB97M-V": 0.06}, {"member": "Si, at a surface Si atom", "r²SCAN+rVV10": 0.03, "CCSD(T) on a cluster": 0.12, "HSE06-D3(BJ)": 0.09, "rev-vdW-DF2": 0.05, "RPBE": 0.32, "ωB97M-V": 0.13}], "agreement": {"margin": 0.03, "all methods but RPBE and CCSD(T) on a cluster": {"on_each_member's_sign": {"agree": 0, "disagree": 0, "too_close_to_tell": 2}, "on_each_pair's_order": {"agree": 0, "disagree": 0, "too_close_to_tell": 1}}, "all methods": {"on_each_member's_sign": {"agree": 0, "disagree": 0, "too_close_to_tell": 2}, "on_each_pair's_order": {"agree": 0, "disagree": 0, "too_close_to_tell": 1}}, "HSE06-D3(BJ) against r²SCAN+rVV10": {"on_each_member's_sign": {"agree": 0, "disagree": 0, "too_close_to_tell": 2}, "on_each_pair's_order": {"agree": 0, "disagree": 0, "too_close_to_tell": 1}, "mean_difference": 0.035, "mean_absolute_difference_as_percent_of_the_mean_size": null, "mean_absolute_difference_in_changes_between_members_as_percent_of_their_mean_size": null}, "rev-vdW-DF2 against r²SCAN+rVV10": {"on_each_member's_sign": {"agree": 0, "disagree": 0, "too_close_to_tell": 2}, "on_each_pair's_order": {"agree": 0, "disagree": 0, "too_close_to_tell": 1}, "mean_difference": 0.015, "mean_absolute_difference_as_percent_of_the_mean_size": null, "mean_absolute_difference_in_changes_between_members_as_percent_of_their_mean_size": null}, "ωB97M-V against r²SCAN+rVV10": {"on_each_member's_sign": {"agree": 0, "disagree": 0, "too_close_to_tell": 2}, "on_each_pair's_order": {"agree": 0, "disagree": 0, "too_close_to_tell": 1}, "mean_difference": 0.07, "mean_absolute_difference_as_percent_of_the_mean_size": null, "mean_absolute_difference_in_changes_between_members_as_percent_of_their_mean_size": null}, "RPBE against r²SCAN+rVV10": {"on_each_member's_sign": {"agree": 0, "disagree": 0, "too_close_to_tell": 2}, "on_each_pair's_order": {"agree": 0, "disagree": 0, "too_close_to_tell": 1}, "mean_difference": 0.19, "mean_absolute_difference_as_percent_of_the_mean_size": null, "mean_absolute_difference_in_changes_between_members_as_percent_of_their_mean_size": null}}}, {"quantity": "the saddle's energy from the gas, in eV", "methods_and_checks": [{"for": ["Ge, at a surface Ge atom"], "about": "Plane-wave PAW DFT on slabs in the DFT code, with no zero-point terms. A learned potential proposed the structures, r²SCAN+rVV10 converged them, and any other method is a single point on those. This sort of step hasn't been checked against measurements. Where 17 of our saddles' energies from the gas were set against experiments, mostly for small molecules on silicon and metals, r²SCAN+rVV10 was off by 0.38 eV on average (70% of their mean size), and too low in 16. On the same structures the error was 0.30 eV (55%) in rev-vdW-DF2, 0.28 eV (51%) in RPBE. RPBE has no dispersion term, so can put a state that dispersion binds, as it does a large adsorbed molecule, far too high. The methods' agreement is therefore also counted without it."}, {"for": ["Si, at a surface Si atom"], "about": "Plane-wave PAW DFT on slabs in the DFT code, with no zero-point terms. A learned potential proposed the structures, r²SCAN+rVV10 converged them, and any other method is a single point on those. This sort of step hasn't been checked against measurements. Where 17 of our saddles' energies from the gas were set against experiments, mostly for small molecules on silicon and metals, r²SCAN+rVV10 was off by 0.38 eV on average (70% of their mean size), and too low in 16. On the same structures the error was 0.30 eV (55%) in rev-vdW-DF2, 0.28 eV (51%) in RPBE. RPBE has no dispersion term, so can put a state that dispersion binds, as it does a large adsorbed molecule, far too high. The methods' agreement is therefore also counted without it. A value “on a cluster” is a hybrid's on the slab, corrected to the named method on a cluster that is cut from it, and so isn't independent of that hybrid's."}], "members": [{"member": "Ge, at a surface Ge atom", "note": "Its own record lists a doubt.", "r²SCAN+rVV10": -0.71, "HSE06-D3(BJ)": -0.71, "rev-vdW-DF2": -0.64, "RPBE": 0.11, "ωB97M-V": -0.48}, {"member": "Si, at a surface Si atom", "r²SCAN+rVV10": -0.44, "CCSD(T) on a cluster": -0.23, "HSE06-D3(BJ)": -0.46, "rev-vdW-DF2": -0.36, "RPBE": 0.32, "ωB97M-V": -0.25}], "agreement": {"margin": 0.03, "all methods but RPBE and CCSD(T) on a cluster": {"on_each_member's_sign": {"agree": 2, "disagree": 0}, "on_each_pair's_order": {"agree": 1, "disagree": 0}}, "all methods": {"on_each_member's_sign": {"agree": 0, "disagree": 2}, "on_each_pair's_order": {"agree": 1, "disagree": 0}}, "HSE06-D3(BJ) against r²SCAN+rVV10": {"on_each_member's_sign": {"agree": 2, "disagree": 0}, "on_each_pair's_order": {"agree": 1, "disagree": 0}, "mean_difference": -0.01, "mean_absolute_difference_as_percent_of_the_mean_size": 1.7, "mean_absolute_difference_in_changes_between_members_as_percent_of_their_mean_size": 7.4}, "rev-vdW-DF2 against r²SCAN+rVV10": {"on_each_member's_sign": {"agree": 2, "disagree": 0}, "on_each_pair's_order": {"agree": 1, "disagree": 0}, "mean_difference": 0.075, "mean_absolute_difference_as_percent_of_the_mean_size": 13.0, "mean_absolute_difference_in_changes_between_members_as_percent_of_their_mean_size": 3.7}, "ωB97M-V against r²SCAN+rVV10": {"on_each_member's_sign": {"agree": 2, "disagree": 0}, "on_each_pair's_order": {"agree": 1, "disagree": 0}, "mean_difference": 0.21, "mean_absolute_difference_as_percent_of_the_mean_size": 36.5, "mean_absolute_difference_in_changes_between_members_as_percent_of_their_mean_size": 14.8}, "RPBE against r²SCAN+rVV10": {"on_each_member's_sign": {"agree": 0, "disagree": 2}, "on_each_pair's_order": {"agree": 1, "disagree": 0}, "mean_difference": 0.79, "mean_absolute_difference_as_percent_of_the_mean_size": 137.4, "mean_absolute_difference_in_changes_between_members_as_percent_of_their_mean_size": 22.2}}}, {"quantity": "the adsorption energy, in eV", "methods_and_checks": [{"for": ["Ge, at a surface Ge atom"], "about": "Plane-wave PAW DFT on slabs in the DFT code, with no zero-point terms. A learned potential proposed the structures, r²SCAN+rVV10 converged them, and any other method is a single point on those. This sort of step hasn't been checked against measurements. Where 17 of our saddles' energies from the gas were set against experiments, mostly for small molecules on silicon and metals, r²SCAN+rVV10 was off by 0.38 eV on average (70% of their mean size), and too low in 16. On the same structures the error was 0.30 eV (55%) in rev-vdW-DF2, 0.28 eV (51%) in RPBE. RPBE has no dispersion term, so can put a state that dispersion binds, as it does a large adsorbed molecule, far too high. The methods' agreement is therefore also counted without it."}, {"for": ["Si, at a surface Si atom"], "about": "Plane-wave PAW DFT on slabs in the DFT code, with no zero-point terms. A learned potential proposed the structures, r²SCAN+rVV10 converged them, and any other method is a single point on those. This sort of step hasn't been checked against measurements. Where 17 of our saddles' energies from the gas were set against experiments, mostly for small molecules on silicon and metals, r²SCAN+rVV10 was off by 0.38 eV on average (70% of their mean size), and too low in 16. On the same structures the error was 0.30 eV (55%) in rev-vdW-DF2, 0.28 eV (51%) in RPBE. RPBE has no dispersion term, so can put a state that dispersion binds, as it does a large adsorbed molecule, far too high. The methods' agreement is therefore also counted without it. A value “on a cluster” is a hybrid's on the slab, corrected to the named method on a cluster that is cut from it, and so isn't independent of that hybrid's."}], "members": [{"member": "Ge, at a surface Ge atom", "note": "Its own record lists a doubt.", "r²SCAN+rVV10": -1.45, "HSE06-D3(BJ)": -1.45, "rev-vdW-DF2": -1.3, "RPBE": -0.5, "ωB97M-V": -1.21}, {"member": "Si, at a surface Si atom", "r²SCAN+rVV10": -0.47, "CCSD(T) on a cluster": -0.35, "HSE06-D3(BJ)": -0.55, "rev-vdW-DF2": -0.41, "RPBE": 0.3, "ωB97M-V": -0.38}], "agreement": {"margin": 0.03, "all methods but RPBE and CCSD(T) on a cluster": {"on_each_member's_sign": {"agree": 2, "disagree": 0}, "on_each_pair's_order": {"agree": 1, "disagree": 0}}, "all methods": {"on_each_member's_sign": {"agree": 1, "disagree": 1}, "on_each_pair's_order": {"agree": 1, "disagree": 0}}, "HSE06-D3(BJ) against r²SCAN+rVV10": {"on_each_member's_sign": {"agree": 2, "disagree": 0}, "on_each_pair's_order": {"agree": 1, "disagree": 0}, "mean_difference": -0.04, "mean_absolute_difference_as_percent_of_the_mean_size": 4.2, "mean_absolute_difference_in_changes_between_members_as_percent_of_their_mean_size": 8.2}, "rev-vdW-DF2 against r²SCAN+rVV10": {"on_each_member's_sign": {"agree": 2, "disagree": 0}, "on_each_pair's_order": {"agree": 1, "disagree": 0}, "mean_difference": 0.105, "mean_absolute_difference_as_percent_of_the_mean_size": 10.9, "mean_absolute_difference_in_changes_between_members_as_percent_of_their_mean_size": 9.2}, "ωB97M-V against r²SCAN+rVV10": {"on_each_member's_sign": {"agree": 2, "disagree": 0}, "on_each_pair's_order": {"agree": 1, "disagree": 0}, "mean_difference": 0.165, "mean_absolute_difference_as_percent_of_the_mean_size": 17.2, "mean_absolute_difference_in_changes_between_members_as_percent_of_their_mean_size": 15.3}, "RPBE against r²SCAN+rVV10": {"on_each_member's_sign": {"agree": 1, "disagree": 1}, "on_each_pair's_order": {"agree": 1, "disagree": 0}, "mean_difference": 0.86, "mean_absolute_difference_as_percent_of_the_mean_size": 89.6, "mean_absolute_difference_in_changes_between_members_as_percent_of_their_mean_size": 18.4}}}, {"quantity": "the reaction energy, in eV", "methods_and_checks": [{"for": ["Ge, at a surface Ge atom"], "about": "Plane-wave PAW DFT on slabs in the DFT code, with no zero-point terms. A learned potential proposed the structures, r²SCAN+rVV10 converged them, and any other method is a single point on those. This sort of step hasn't been checked against measurements. Where 17 of our saddles' energies from the gas were set against experiments, mostly for small molecules on silicon and metals, r²SCAN+rVV10 was off by 0.38 eV on average (70% of their mean size), and too low in 16. On the same structures the error was 0.30 eV (55%) in rev-vdW-DF2, 0.28 eV (51%) in RPBE. RPBE has no dispersion term, so can put a state that dispersion binds, as it does a large adsorbed molecule, far too high. The methods' agreement is therefore also counted without it."}, {"for": ["Si, at a surface Si atom"], "about": "Plane-wave PAW DFT on slabs in the DFT code, with no zero-point terms. A learned potential proposed the structures, r²SCAN+rVV10 converged them, and any other method is a single point on those. This sort of step hasn't been checked against measurements. Where 17 of our saddles' energies from the gas were set against experiments, mostly for small molecules on silicon and metals, r²SCAN+rVV10 was off by 0.38 eV on average (70% of their mean size), and too low in 16. On the same structures the error was 0.30 eV (55%) in rev-vdW-DF2, 0.28 eV (51%) in RPBE. RPBE has no dispersion term, so can put a state that dispersion binds, as it does a large adsorbed molecule, far too high. The methods' agreement is therefore also counted without it. A value “on a cluster” is a hybrid's on the slab, corrected to the named method on a cluster that is cut from it, and so isn't independent of that hybrid's."}], "members": [{"member": "Ge, at a surface Ge atom", "note": "Its own record lists a doubt.", "r²SCAN+rVV10": -2.38, "HSE06-D3(BJ)": -2.39, "rev-vdW-DF2": -2.05, "RPBE": -1.6, "ωB97M-V": -2.17}, {"member": "Si, at a surface Si atom", "r²SCAN+rVV10": -1.88, "CCSD(T) on a cluster": -1.79, "HSE06-D3(BJ)": -1.92, "rev-vdW-DF2": -1.59, "RPBE": -0.84, "ωB97M-V": -1.71}], "agreement": {"margin": 0.03, "all methods but RPBE and CCSD(T) on a cluster": {"on_each_member's_sign": {"agree": 2, "disagree": 0}, "on_each_pair's_order": {"agree": 1, "disagree": 0}}, "all methods": {"on_each_member's_sign": {"agree": 2, "disagree": 0}, "on_each_pair's_order": {"agree": 1, "disagree": 0}}, "HSE06-D3(BJ) against r²SCAN+rVV10": {"on_each_member's_sign": {"agree": 2, "disagree": 0}, "on_each_pair's_order": {"agree": 1, "disagree": 0}, "mean_difference": -0.025, "mean_absolute_difference_as_percent_of_the_mean_size": 1.2, "mean_absolute_difference_in_changes_between_members_as_percent_of_their_mean_size": 6.0}, "rev-vdW-DF2 against r²SCAN+rVV10": {"on_each_member's_sign": {"agree": 2, "disagree": 0}, "on_each_pair's_order": {"agree": 1, "disagree": 0}, "mean_difference": 0.31, "mean_absolute_difference_as_percent_of_the_mean_size": 14.6, "mean_absolute_difference_in_changes_between_members_as_percent_of_their_mean_size": 8.0}, "ωB97M-V against r²SCAN+rVV10": {"on_each_member's_sign": {"agree": 2, "disagree": 0}, "on_each_pair's_order": {"agree": 1, "disagree": 0}, "mean_difference": 0.19, "mean_absolute_difference_as_percent_of_the_mean_size": 8.9, "mean_absolute_difference_in_changes_between_members_as_percent_of_their_mean_size": 8.0}, "RPBE against r²SCAN+rVV10": {"on_each_member's_sign": {"agree": 2, "disagree": 0}, "on_each_pair's_order": {"agree": 1, "disagree": 0}, "mean_difference": 0.91, "mean_absolute_difference_as_percent_of_the_mean_size": 42.7, "mean_absolute_difference_in_changes_between_members_as_percent_of_their_mean_size": 52.0}}}]}